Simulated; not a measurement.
{"formula": "Sc4FeCu", "space_group": "P4/mmm", "property": "electric field gradients and quadrupole couplings", "method": {"name": "r²SCAN", "program": "dft", "known_error": "In our tests on 74 crystals, none a known magnet or with a U, 83 quadrupole couplings lay typically 10% from the measured ones, but small ones can be far off, and in four salts with nearly degenerate d orbitals Fe's Mössbauer splittings were mostly 1.6 to 3 times too large."}, "notes": ["The gradients are for atoms at rest. Vzz is the tensor's principal value of largest size. A coupling is the size of eQVzz/h, for the isotope's tabulated quadrupole moment Q (Stone, IAEA, INDC(NDS)-0833, 2021). A site's number counts its element's sites in the structure's order.", "The gradients are those of the magnetic state, whose order, uneven filling of the orbitals or slight distortion can give a site a gradient or an asymmetry that the structure's symmetry forbids. Where it makes a site's atoms differ, the largest is given. An NQR line leaves out the hyperfine field of that order, which would split it.", "The remaining notes are on the crystal's structure and ground state.", "r²SCAN puts the magnetic metals Cr, Fe and Co too low in energy beside many of their compounds, so one that has been made can seem unstable, most of all where that element is among its competing phases.", "r²SCAN can give a metal moments that are too large, or that the real one lacks, and can choose the wrong order."], "caution": "Some of these results are doubtful; see the notes after them.", "values": {"sites": {"Sc1": {"Vzz_1e21_V_per_m2": -1.01, "asymmetry": 0.0, "isotope": "45Sc", "quadrupole_coupling_size_MHz": 5.38, "highest_NQR_line_MHz": 1.15}, "Sc2": {"Vzz_1e21_V_per_m2": -0.12, "asymmetry": 0.0, "isotope": "45Sc", "quadrupole_coupling_size_MHz": 0.649, "highest_NQR_line_MHz": 0.139}, "Fe": {"Vzz_1e21_V_per_m2": 1.6, "asymmetry": 0.0}, "Cu": {"Vzz_1e21_V_per_m2": -0.15, "asymmetry": 0.0, "Vzz_axis": "along c", "isotope": "63Cu", "quadrupole_coupling_size_MHz": 0.812, "highest_NQR_line_MHz": 0.406}}}, "structure": {"cell": {"a": 3.212, "c": 11.539}, "sites": [["Sc", "2g", 0, 0, 0.3615], ["Sc", "2h", 0.5, 0.5, 0.1343], ["Fe", "1a", 0, 0, 0], ["Cu", "1d", 0.5, 0.5, 0.5]], "relaxed_in": "r²SCAN", "starting_structure": "a calculated one from the Alexandria database"}, "ground_state": {"method": "r²SCAN", "program": "dft", "energy_above_hull_meV_per_atom": 96, "magnetic_order": "antiferromagnetic"}, "notes_on_the_results": {"notes": ["At Cu, a coarser mesh of k-points changes the gradient by 22%.", "By Löwdin's projections, Cu's d orbitals hold 9.68 electrons, and dxy + dx²−y² − (dxz + dyz)/2 − dz² is −0.01, with z along the axis of Vzz. These counts move charge from anions to cations, so they compare only between sites with like neighbours, and to about 0.03 electron. A positive imbalance makes Vzz more positive, but uneven p orbitals, which aren't counted, often outweigh it.", "At Sc1, Sc2 and Fe, a coarser mesh of k-points may change the gradient by up to a quarter, or by 0.04 × 10²¹ V/m² where it is small."]}, "run_times": {"this_property": ["r²SCAN single point with electric field gradients, 2 runs (12 atoms, spin-polarised): 29 s (484 k-points) and 31 s (784 k-points) on 16 vCPUs (AMD EPYC).", "r²SCAN single point (12 atoms, 484 k-points, spin-polarised): 43 s on 16 vCPUs (AMD EPYC).", "Together these used 27 vCPU-minutes."]}}